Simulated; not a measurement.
{"material": "amorphous B₄₆H₂₉C₁₅N₁₀ at 2.484 g/cm³", "nominal_atomic_percent": {"B": 46.0, "C": 15.0, "H": 29.0, "N": 10.0}, "how_its_cells_were_made": "Learned potentials (NEPs) cooled 6 melts of about 126 atoms (starting temperature 3400 to 4000 K) at 120 to 560 K/ps, at the stated density. Of several coolings of each, the amorphous one of lowest energy was annealed by the learned potential PET-MAD. The amorphous ones were 6 from NEP89. VASP, in r²SCAN+rVV10 without spin, then relaxed each glass's atoms at 0 K. Springs hindered gas molecules from forming while it was hot. The density is an input. So fast a quench leaves far more dangling bonds than a real film has, and the composition may really crystallise or unmix.", "cell": "Number 1 of 6. One cell's values scatter about the glass's.", "atoms_in_the_cell": {"B": 58, "C": 19, "H": 37, "N": 13}, "structure": {"method": "A learned potential's quench, last relaxed in r²SCAN+rVV10 by our DFT code.", "cubic_cell_side_angstrom": 8.956, "positions_angstrom": {"B": [[3.38, 2.49, 8.78], [6.79, 2.65, 4.27], [0.49, 1.73, 4.53], [0.72, 7.68, 2.35], [7.81, 5.41, 0.08], [1.89, 2.95, 8.11], [2.76, 6.41, 3.62], [0.62, 3.41, 4.15], [6.63, 2.12, 1.17], [6.37, 1.02, 7.32], [4.8, 5.2, 7.31], [8.29, 2.31, 3.37], [7.93, 3.95, 3.94], [8.13, 8.86, 2.76], [0.7, 2.0, 1.58], [5.6, 6.67, 0.27], [1.94, 3.23, 2.05], [2.56, 6.21, 8.32], [5.43, 5.33, 3.58], [0.69, 1.84, 8.81], [2.27, 1.56, 1.92], [7.78, 1.24, 4.64], [3.98, 5.46, 4.79], [4.39, 7.71, 7.28], [5.85, 3.8, 3.05], [2.03, 8.03, 6.79], [3.78, 0.81, 8.38], [2.6, 3.92, 0.48], [6.99, 2.06, 5.92], [4.76, 2.61, 2.18], [7.12, 3.75, 5.53], [0.28, 6.34, 7.1], [4.96, 2.76, 8.18], [5.09, 1.43, 6.15], [0.7, 7.5, 8.84], [4.2, 0.11, 0.89], [5.69, 4.61, 0.75], [1.43, 0.65, 0.74], [3.31, 0.4, 2.37], [8.63, 0.7, 0.66], [5.4, 0.47, 8.71], [6.66, 6.5, 6.97], [8.21, 3.07, 6.64], [8.67, 0.0, 6.87], [5.71, 8.25, 0.86], [0.88, 3.43, 0.58], [4.4, 0.28, 3.59], [2.19, 1.27, 8.27], [4.36, 5.57, 0.95], [6.94, 8.17, 8.69], [4.88, 0.95, 2.17], [0.73, 2.86, 5.81], [8.7, 1.46, 6.07], [8.81, 4.28, 5.44], [3.61, 7.72, 2.98], [7.06, 6.6, 2.14], [4.35, 7.2, 1.39], [5.73, 6.74, 4.64]], "C": [[6.13, 1.83, 8.67], [8.0, 1.44, 1.96], [1.21, 6.6, 3.38], [0.58, 5.68, 5.71], [3.34, 2.76, 1.4], [7.23, 8.68, 7.25], [3.08, 4.87, 3.6], [0.32, 6.64, 4.57], [2.02, 3.76, 3.52], [4.54, 1.45, 4.66], [3.06, 8.01, 1.42], [7.41, 8.83, 4.12], [5.13, 2.66, 3.94], [4.72, 0.3, 7.21], [5.33, 6.59, 7.67], [2.47, 8.65, 5.47], [8.25, 8.03, 0.48], [1.61, 8.08, 1.06], [8.67, 4.42, 0.87]], "H": [[6.35, 8.71, 4.09], [2.27, 4.18, 6.4], [2.75, 2.66, 6.29], [1.66, 5.51, 5.67], [3.49, 1.74, 4.76], [6.77, 8.28, 6.36], [0.96, 5.66, 2.86], [4.75, 2.54, 6.76], [3.5, 8.41, 5.31], [4.71, 3.46, 4.54], [6.41, 3.96, 7.73], [0.89, 5.24, 8.84], [8.3, 6.52, 4.16], [7.78, 4.87, 3.25], [2.37, 0.76, 5.48], [3.28, 6.57, 4.96], [8.16, 3.34, 7.78], [1.92, 8.32, 4.61], [7.87, 4.95, 7.11], [6.36, 8.49, 1.8], [0.35, 7.65, 4.97], [4.17, 5.81, 2.1], [2.02, 0.92, 7.16], [8.41, 1.51, 8.53], [7.49, 5.92, 5.23], [7.96, 3.87, 1.46], [7.72, 8.05, 4.76], [4.81, 7.47, 2.6], [5.57, 0.34, 3.03], [4.15, 3.82, 6.05], [2.57, 2.89, 3.92], [0.48, 8.83, 3.06], [5.02, 7.65, 4.93], [3.72, 4.53, 2.81], [6.19, 4.38, 5.8], [0.12, 5.1, 1.64], [1.32, 1.07, 4.07]], "N": [[6.02, 3.42, 1.65], [0.65, 7.92, 7.25], [3.02, 7.32, 7.52], [1.12, 6.06, 8.31], [1.97, 3.22, 6.6], [6.71, 6.42, 5.61], [3.16, 5.24, 0.17], [6.22, 6.46, 3.25], [8.16, 7.59, 1.89], [4.1, 4.83, 6.16], [7.83, 5.84, 7.63], [6.73, 5.82, 0.9], [5.51, 4.16, 8.18]]}}, "density": {"method": "It's an input.", "g_per_cm3": 2.48}, "pressure": {"method": "The static pressure at that density, in r²SCAN+rVV10 by our DFT code.", "known_error": "It was within 1.5 GPa of VASP's in 19 films. It depends on the quench, and isn't a prediction of a deposited film's stress.", "caution": "Some of these results are doubtful; see the notes after them.", "gpa": 24.7, "notes_on_the_results": {"caution": ["At this density the quenched network is strongly compressed, so the values below aren't those of a film that is free of stress."]}}, "thermal_conductivity": {"method": "Calculated by the harmonic theory of Allen and Feldman, in r²SCAN+rVV10 without spin, by our plane-wave PAW DFT code. That relaxed the cell's atoms again at its volume, to 0.003 eV/Å, and found its force constants by perturbation theory, at 500 eV and the k-point (¼, ¼, ¼). They were interpolated to 4×4×4 wavevectors, with the long-ranged forces of the Born charges. A mode's diffusivity sums its couplings to the others by the heat flux, and we gave that sum's delta function a Gaussian's standard deviation of 2.3 meV, which is four spacings of the lower half of the modes. The modes have Bose–Einstein statistics, and the structure is frozen at every temperature. Anharmonicity, the long free paths of sound waves, any electrons' heat and a film's interfaces are left out.", "known_error": "It failed its check, and can read far too low. For 17 films of silicon nitride, silicon and carbon at room temperature, it gave a median 0.7 of the measured value, and 0.4 to 1.0 for eight in ten. It told them apart no better than one constant does. Hydrogenated silicon came out at a third of the measured value, and a bulk diamond-like carbon at under a tenth. Three carbon films read 0.8 to 1.5 at room temperature, and 0.4 to 0.9 at 100 K.", "cautions": ["Some of these results are doubtful; see the notes after them."], "at_300_k_w_per_m_k": 1.62, "along_x_y_and_z_at_300_k_w_per_m_k": [1.64, 1.67, 1.56], "by_temperature_w_per_m_k": {"100 K": 0.458, "150 K": 0.809, "200 K": 1.13, "250 K": 1.4, "300 K": 1.62, "400 K": 1.94, "500 K": 2.15, "600 K": 2.29}, "notes_on_the_results": {"cautions": ["In this cell, halving or doubling the Gaussian changes the value at 300 K by 12%.", "In this cell, halving or doubling the Gaussian changes the value at 100 K by 34%."]}}, "dielectric_response": {"method": "Perturbation theory in r²SCAN+rVV10 by our DFT code, on a shifted 2×2×2 mesh, with the ions' part from the harmonic modes at Γ. One soft mode can dominate that part in a cell.", "known_error": "These weren't checked against measurements, and defect levels in a quenched cell's gap can inflate them. In 16 cells the electronic constant was a median 7% above that of a method in VASP, and the static one 11%.", "electronic_dielectric_constant": 6.68, "static_dielectric_constant": 8.88, "mean_born_charges_e": {"B": 0.81, "C": -1.09, "H": 0.02, "N": -2.05}}, "run_times": ["r²SCAN+rVV10 relaxation, perturbation theory with a field and Allen–Feldman sums in our DFT code (127 atoms): 486 s on 16 vCPUs (AMD EPYC)."]}